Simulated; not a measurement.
{"formula": "CsNO2", "space_group": "P3_121", "property": "effective masses", "method": {"name": "r²SCAN without spin–orbit coupling or phonons, as the bare bands' conductivity masses, averaged over each edge's carriers at 300 K", "program": "The DFT code and BoltzTraP2 26.3.1"}, "notes": ["A carrier's mass is the harmonic mean over directions.", "The distance to the next band is the least at one k-point, among the states within 0.1 eV of the edge.", "The remaining notes are on the crystal's structure and ground state.", "The gap in r²SCAN is typically 20 to 30% too narrow, by our tests."], "caution": "Some of these results are doubtful; see the notes after them.", "structure": {"cell": {"a": 5.934, "c": 7.889}, "sites": [["Cs", "3a", 0.303, 0, "1/3"], ["N", "3b", 0.3166, 0, "5/6"], ["O", "6c", 0.1087, 0.4847, 0.0524]], "relaxed_in": "r²SCAN", "starting_structure": "a calculated one from the Materials Project"}, "values": {"electron_mass_mₑ": 7.1, "electron_masses_by_direction_mₑ": {"in the ab plane": 6.0, "along c": 12}, "electron_density_of_states_mass_mₑ": 12, "effective_density_of_conduction_states_at_300_K_per_cm3": 1e+21, "conduction_bottom_at": "L", "distance_to_the_next_conduction_band_eV": 0.06, "hole_mass_mₑ": 5.4, "hole_masses_by_direction_mₑ": {"in the ab plane": 5.8, "along c": 4.7}, "hole_density_of_states_mass_mₑ": 5.4, "effective_density_of_valence_states_at_300_K_per_cm3": 3.1e+20, "valence_top_at": "A", "distance_to_the_next_valence_band_eV": 0.07}, "ground_state": {"method": "r²SCAN", "program": "dft", "energy_above_hull_meV_per_atom": 0, "magnetic_order": "none"}, "notes_on_the_results": {"on_the_method": {"known_error": "We have no test on bands as narrow as its electrons' and holes', whose masses depend strongly on the functional, and whose real carriers often hop as small polarons."}}, "run_times": {"this_property": ["r²SCAN single point with band energies, 2 runs (12 atoms, 36 k-points): 16 s (bands at 38 k-points) and 18 s (bands at 29 k-points) on 4 vCPUs (AMD EPYC).", "r²SCAN single point with band energies, 3 runs (12 atoms, 36 k-points): from 17 s (bands at 228 k-points) to 24 s (bands at 320 k-points) on 16 vCPUs (AMD EPYC), summing to 58 s.", "BoltzTraP2, band interpolation and Boltzmann transport (12 atoms, 6 bands, 255 irreducible k-points): 7 s on 4 vCPUs (AMD EPYC).", "Together these used 18 vCPU-minutes."]}}